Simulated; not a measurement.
{"material": "amorphous Sb₄₈Te₅₂", "family": "selector and phase-change alloys", "design": {"base": "Sb", "second": "Te", "second_percent": 52, "third": null, "third_percent": 0, "fourth": null, "fourth_percent": 0}, "nominal_atomic_percent": {"Sb": 48.0, "Te": 52.0}, "method": "One cell of this glass, which learned potentials quenched from the melt and DFT then relaxed. One cell's values scatter about the glass's. The melts were cooled under a load, which was chosen to bring six trial glasses near their measured densities. So fast a quench leaves more disorder than a real glass has, and the composition may really crystallise or unmix. VASP then calculated the cells in r²SCAN+rVV10 at one k-point, without spin. A cell counts as relaxed if no force is over 0.15 eV/Å. A learned potential proposes how the ions follow a strain or a field, and directions in which it slides are pinned. That can leave one cell's modulus a fifth too high. The moduli are Voigt's averages, an upper bound. Neighbours are counted within 0.4 Å of the sum of their covalent radii but not across four-membered rings, and their means are over the atoms. The mean bond length averages each kind of bond's median. The formation energy is from the elements' crystals and molecules, whose runs had their own cutoff and k-meshes, with no correction. The electrons' responses are plain r²SCAN's. The spectrum is of independent electrons on a finer mesh, with the empty bands raised by HSE06's shift. Tauc's line is fitted where α is 100,000 to 400,000 per cm. The index is at 1550 nm, from that spectrum alone. The index leaves out the defects' absorption, below the Tauc gap or under 0.25 eV in r²SCAN. A nearly gapless cell's index can be a fifth from the others'.", "check_against_measurements": {"summary": "Against measurements on chalcogenide films and glasses, this method's mean error, and its root-mean-square error in a change, were: density 3% low and 4% (32 cases, and 1 with no value); Young's modulus 14% low and 20% (32 cases); index 7% high and 11% (18 cases); dielectric constant κ 4% high and 24% (8 cases, and 2 with no value); Tauc gap 22% low and 29% (27 cases). Over amorphous materials of all sorts, they were 1% high and 2% for 50 bond lengths, and 1% high and 13% for 53 coordination numbers. Between like materials the Tauc gap did no better than predicting no change. There were too few cases to judge dielectric constant κ. No formation energy or thermal conductivity was compared.", "properties": {"density": {"bar": "met", "least_change_taken_as_resolved": "10%"}, "Young's modulus": {"bar": "missed, with an error in a change of 20%, against a bar of 13% and 44% for predicting no change", "least_change_taken_as_resolved": "22%"}, "refractive index": {"bar": "missed, with an error in a change of 11%, against a bar of 3.5% and 22% for predicting no change", "least_change_taken_as_resolved": "13%"}, "mean bond length": {"bar": "missed, with an error in a change of 2.7% among films, against a bar of 2% and 22% for predicting no change", "least_change_taken_as_resolved": "4%"}, "mean coordination number": {"bar": "missed, with an error in a change of 13% (15% among films), against a bar of 10% and 69% for predicting no change", "least_change_taken_as_resolved": "17%"}}, "failed": {"Tauc gap, between like materials": "an error in a change of 29%, against a bar of 9% and 24% for predicting no change"}}, "atoms_in_the_cell": {"Sb": 48, "Te": 52}, "density_g_per_cm3": 5.784, "youngs_modulus_gpa": 19.479, "mean_coordination": 2.7, "mean_bond_length_angstrom": 2.909, "formation_energy_ev_per_atom": 0.027, "bulk_modulus_gpa": 16.466, "shear_modulus_gpa": 7.476, "failures": [], "structure_from_the_learned_potential": {"cubic_cell_side_angstrom": 14.993, "positions_angstrom": {"Sb": [[5.186, 14.504, 12.915], [9.426, 10.378, 5.502], [6.132, 0.751, 2.133], [0.045, 7.855, 5.534], [6.649, 12.137, 7.589], [14.667, 9.475, 8.52], [12.351, 4.143, 0.459], [9.909, 14.417, 8.262], [1.158, 2.769, 7.796], [13.093, 13.78, 10.78], [1.597, 0.459, 6.01], [6.166, 12.88, 2.262], [9.674, 4.326, 8.581], [0.367, 11.553, 10.372], [8.878, 12.231, 0.638], [0.177, 1.018, 14.123], [8.671, 1.525, 14.125], [2.065, 7.75, 8.475], [4.179, 14.378, 6.664], [8.081, 10.357, 11.85], [13.185, 5.757, 7.845], [0.034, 6.143, 3.191], [7.739, 6.917, 1.557], [3.0, 2.456, 3.878], [2.045, 9.688, 4.593], [10.259, 6.358, 12.675], [14.153, 7.839, 10.91], [13.285, 11.711, 0.731], [12.061, 3.638, 3.724], [5.566, 6.915, 5.184], [2.712, 2.306, 10.702], [2.562, 10.864, 12.084], [1.626, 13.492, 3.393], [4.174, 8.745, 1.196], [0.847, 6.109, 14.327], [12.767, 9.058, 4.231], [4.142, 12.881, 0.181], [8.176, 9.643, 14.616], [1.444, 14.583, 8.856], [4.215, 4.43, 1.844], [5.483, 4.589, 6.953], [10.992, 10.288, 12.06], [6.156, 8.163, 8.98], [11.006, 13.35, 3.824], [9.036, 1.841, 5.082], [5.818, 4.113, 11.864], [11.976, 2.836, 11.768], [2.773, 12.118, 8.159]], "Te": [[0.09, 8.188, 1.062], [4.228, 12.546, 4.423], [0.217, 13.092, 14.07], [12.1, 1.409, 14.423], [5.47, 1.896, 10.168], [13.279, 5.527, 13.077], [9.019, 0.907, 1.9], [7.512, 13.799, 9.631], [10.554, 10.679, 2.472], [4.364, 9.121, 6.869], [2.657, 4.512, 6.18], [8.562, 10.196, 8.306], [0.429, 5.348, 9.501], [3.071, 8.263, 11.129], [14.367, 3.922, 5.364], [0.733, 11.74, 6.039], [5.529, 1.536, 4.833], [4.606, 5.696, 9.369], [11.494, 7.454, 9.962], [8.147, 13.416, 5.524], [7.805, 7.552, 11.606], [9.838, 4.585, 5.134], [4.651, 12.3, 10.719], [12.199, 6.423, 2.6], [5.244, 10.416, 14.068], [9.409, 4.669, 0.027], [11.671, 0.918, 5.379], [0.555, 3.859, 1.003], [12.268, 3.157, 8.661], [2.288, 14.907, 12.288], [13.397, 13.991, 2.401], [8.302, 1.933, 7.839], [1.517, 10.946, 1.979], [14.198, 10.137, 12.647], [6.328, 9.286, 2.945], [13.762, 14.416, 8.097], [11.948, 11.671, 5.933], [7.823, 6.747, 7.191], [11.396, 11.848, 9.558], [10.673, 0.38, 10.937], [3.142, 6.576, 3.339], [8.0, 13.787, 13.2], [5.913, 2.344, 14.241], [8.867, 3.824, 11.245], [10.874, 7.928, 5.932], [11.248, 12.622, 13.852], [6.731, 4.688, 3.209], [3.038, 4.09, 12.855], [2.763, 0.461, 1.569], [5.572, 6.582, 14.778], [14.559, 1.793, 11.429], [10.967, 8.521, 14.538]]}}, "structure_relaxed_by_dft": {"cubic_cell_side_angstrom": 15.302, "positions_angstrom": {"Sb": [[5.599, 14.97, 13.357], [9.646, 10.478, 5.699], [6.202, 0.863, 2.273], [0.033, 8.126, 5.447], [6.849, 12.399, 7.743], [14.869, 9.639, 8.883], [12.469, 4.177, 0.566], [10.147, 14.671, 8.501], [1.235, 2.706, 7.767], [13.27, 13.948, 11.044], [1.763, 0.257, 6.404], [6.3, 13.27, 2.413], [10.077, 4.485, 8.711], [0.177, 11.618, 10.883], [8.977, 12.549, 0.533], [0.183, 0.9, 14.387], [8.929, 1.875, 14.624], [1.977, 7.954, 8.658], [4.388, 14.37, 6.872], [8.306, 10.646, 12.089], [13.657, 5.574, 7.662], [0.149, 6.34, 3.16], [7.704, 6.934, 1.574], [3.191, 2.521, 4.163], [2.012, 10.037, 4.612], [10.308, 6.671, 12.847], [14.268, 7.937, 11.192], [13.492, 12.027, 0.737], [12.412, 3.381, 3.92], [5.752, 7.11, 5.293], [2.727, 2.161, 10.916], [2.777, 11.153, 12.159], [1.616, 13.819, 3.511], [4.289, 8.977, 1.148], [0.64, 5.966, 14.542], [12.928, 9.158, 4.255], [4.319, 13.39, 0.267], [8.227, 9.927, 14.865], [1.515, 14.593, 9.154], [4.145, 4.533, 2.141], [5.94, 4.816, 7.177], [11.243, 10.518, 12.332], [6.27, 8.402, 9.117], [11.215, 13.521, 3.862], [9.215, 1.781, 5.277], [5.868, 4.13, 11.951], [12.275, 2.891, 11.962], [2.813, 12.191, 8.171]], "Te": [[0.426, 8.195, 0.994], [4.241, 12.819, 4.465], [0.084, 13.342, 14.265], [12.135, 1.544, 14.552], [5.53, 1.875, 10.307], [13.293, 5.659, 13.476], [9.114, 0.965, 2.015], [7.696, 14.127, 9.773], [10.703, 11.055, 2.427], [4.578, 9.252, 6.87], [2.939, 4.466, 6.442], [8.758, 10.381, 8.431], [0.432, 5.56, 9.532], [3.062, 8.447, 11.284], [14.879, 3.957, 5.538], [0.614, 12.003, 6.059], [5.721, 1.523, 5.028], [4.784, 5.902, 9.498], [11.512, 7.939, 10.447], [8.395, 13.593, 5.688], [7.867, 7.852, 11.781], [10.064, 4.505, 4.901], [4.64, 12.537, 10.588], [12.565, 6.43, 2.819], [5.334, 10.837, 14.396], [9.443, 4.781, 15.271], [11.911, 0.955, 5.581], [0.23, 3.805, 0.963], [12.647, 3.147, 8.769], [2.506, 0.044, 12.849], [13.572, 14.317, 2.404], [8.609, 2.13, 8.062], [1.51, 11.328, 2.033], [14.589, 10.101, 13.113], [6.476, 9.392, 2.876], [14.141, 14.607, 8.418], [12.197, 11.778, 5.937], [8.039, 6.889, 7.46], [11.445, 12.2, 9.752], [10.926, 0.425, 11.145], [3.312, 6.815, 3.589], [8.322, 14.261, 13.431], [5.982, 2.332, 14.48], [9.165, 4.155, 11.351], [11.268, 8.136, 6.257], [11.411, 12.911, 14.225], [6.775, 4.687, 3.18], [3.031, 4.377, 12.614], [2.896, 0.482, 1.748], [5.561, 6.797, 15.052], [14.851, 1.666, 11.718], [11.064, 8.852, 14.756]]}}, "run_times": ["melt and quench on a learned NEP in LAMMPS, and an anneal on PET-MAD-S 1.6, 6 runs (100 atoms): 1,393 to 1,902 s each on 4 vCPUs (AMD EPYC).", "r²SCAN+rVV10 relaxation in VASP, 5 runs (100 atoms): 757 to 2,739 s each on 16 vCPUs (AMD EPYC).", "r²SCAN response to a field in VASP, 2 runs (100 atoms): 3,946 to 4,266 s each on 16 vCPUs (AMD EPYC).", "r²SCAN+rVV10 force constants in VASP, 2 runs (100 atoms): 602 to 1,017 s each on 16 vCPUs (AMD EPYC).", "r²SCAN+rVV10 elastic constants in VASP, 5 runs (100 atoms): 838 to 1,742 s each on 16 vCPUs (AMD EPYC, Intel Xeon).", "HSE06 levels in VASP, 3 runs (100 atoms): 186 to 257 s each on 16 vCPUs (AMD EPYC).", "r²SCAN optical spectrum in VASP, 3 runs (100 atoms): 931 to 998 s each on 16 vCPUs (AMD EPYC).", "r²SCAN response to a field in VASP, with no result: 12,854 s on 16 vCPUs (AMD EPYC)."]}